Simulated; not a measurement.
{"formula": "MgTi2O5", "space_group": "Cmcm", "property": "the elastic constants, and the bulk, shear and Young's moduli", "method": {"name": "small strains, starting from the crystal as relaxed in r²SCAN+D3", "program": "our DFT code", "run_in": "r²SCAN+D3", "as_run": ["Our DFT code strained the relaxed crystal, in r²SCAN+D3."], "in_general": "The cell is strained slightly along each independent direction, its atoms are relaxed, and the elastic constants are read from the stresses, in the ground state's own method and magnetic order. The moduli are Hill's means for a dense polycrystal at 0 K. They say how a perfect crystal gives at first, and nothing of when it yields or breaks. Our DFT code, VASP or ABINIT gives the forces and stresses, and our own scripts fit the constants to them. Outside our DFT code they also relax the atoms, and they correct VASP's stress for its cutoff.", "caveats": ["Real samples have Mg and Ti partly exchanged. This is the fully ordered structure."]}, "notes": ["Our DFT code strained the relaxed crystal, in r²SCAN+D3."], "structure": {"cell": {"a": 3.722, "b": 9.695, "c": 9.974}, "sites": [["Mg", "4c", 0, 0.1964, 0.25], ["Ti", "8f", 0, 0.1329, 0.5671], ["O", "4c", 0, 0.7826, 0.25], ["O", "8f", 0, 0.0466, 0.1133], ["O", "8f", 0, 0.3139, 0.0623]], "relaxed_in": "r²SCAN+D3", "starting_structure": "a calculated one from the Materials Project"}, "values": {"bulk_modulus_in_GPa": 181, "shear_modulus_in_GPa": 80, "Young's_modulus_in_GPa": 209}, "notes_on_the_results": {"notes": ["Elastic constants in GPa (atoms relaxed under strains of about 1%, x along a and y in the plane of a and b): C₁₁ = 339, C₁₂ = 162, C₁₃ = 114, C₂₂ = 298, C₂₃ = 95.4, C₃₃ = 275, C₄₄ = 84.6, C₅₅ = 89.8, C₆₆ = 54.9.", "A polycrystal, by Hill's mean: bulk modulus 181 GPa, shear modulus 79.9 GPa, Young's modulus 209 GPa, Poisson's ratio 0.31."]}, "run_times": {"this_calculation": ["Our DFT code, r²SCAN+D3 relaxation in a fixed cell for the elastic constants, 7 runs (16 atoms, 108 k-points): from 5 s (1 step) to 67 s (7 steps) on 16 vCPUs, summing to 3.5 min."]}}